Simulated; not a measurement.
{"formula": "Zr2TeSe3", "space_group": "C2/m", "property": "effective masses", "method": {"name": "r²SCAN+rVV10 without spin–orbit coupling or phonons, as the bare bands' conductivity masses, averaged over each edge's carriers at 300 K", "program": "The DFT code and BoltzTraP2 26.3.1", "known_error": "Our tests don't cover masses that fail their checks, or that are from a gap under 0.1 eV."}, "caution": "Some of these results are doubtful; see the notes after them.", "structure": {"cell": {"a": 14.427, "b": 3.84, "c": 13.296, "beta": 117.56}, "sites": [["Zr", "4i", 0.2463, 0, 0.1213], ["Zr", "4i", 0.2526, 0, 0.6242], ["Te", "4i", 0.1077, 0, 0.7196], ["Se", "4i", 0.1287, 0, 0.23], ["Se", "4i", 0.3715, 0, 0.0186], ["Se", "4i", 0.3705, 0, 0.5177]], "relaxed_in": "r²SCAN+rVV10", "starting_structure": "a calculated one from the Alexandria database"}, "values": {"electron_mass_mₑ": null, "hole_mass_mₑ": null}, "ground_state": {"method": "r²SCAN+rVV10", "program": "dft", "energy_above_hull_meV_per_atom": 6, "magnetic_order": "none"}, "notes_on_the_results": {"notes": ["Carrier masses, by BoltzTraP2 on the DFT code's bands in r²SCAN+rVV10 without spin–orbit coupling, whose gap is 0.10 eV. They are averaged over the carriers in all of a band edge's valleys at 300 K, with one relaxation time. Below, k is in the reciprocal axes of the conventional cell. The figures in these notes are only a guide, and aren't given as values.", "Electrons, whose edge lies at the zone-boundary point k = (0.5, 0.5, 0): 0.32 mₑ at 4° from c, 0.61 along b and 1.42 at 4° from the normal to the bc plane, with a harmonic mean of 0.55. Within the layers the mass runs from 0.32 mₑ along c to 0.61 along b, with a harmonic mean of 0.42. Their density-of-states mass, with all bands and valleys, is 1.40 mₑ. At the edge's own wavevector, the next band lies 0.20 eV higher. Among the states within 0.1 eV of the edge, that vertical distance falls to about 0.06 eV.", "Holes, whose edge lies at Γ: 0.11 mₑ along b, 0.27 at 5° from c and 3.83 at 5° from the normal to the bc plane, with a harmonic mean of 0.23. Within the layers the mass runs from 0.11 mₑ along b to 0.27 along c, with a harmonic mean of 0.16. Their density-of-states mass, with all bands and valleys, is 0.45 mₑ. At the edge's own wavevector, the next band lies 0.33 eV lower. Among the states within 0.1 eV of the edge, that vertical distance falls to about 0.26 eV.", "With a gap under 0.1 eV the masses are unsure, since a slight error in the levels could close it, or change a light mass greatly.", "The remaining notes are on the crystal's structure and ground state.", "In r²SCAN+rVV10, a gap as narrow as this crystal's is often half the real one, or less.", "Spin–orbit coupling takes the ground state's density of states at the Fermi level from 0.00 to 0.03 per eV per atom."]}, "run_times": {"this_property": ["r²SCAN+rVV10 single point with band energies, 5 runs (12 atoms, 80 k-points): from 12 s (bands at 64 k-points) to 25 s (bands at 320 k-points) on 16 vCPUs (AMD EPYC), summing to 98 s.", "BoltzTraP2, band interpolation and Boltzmann transport (12 atoms, 6 bands, 564 irreducible k-points): 7 s on 4 vCPUs (AMD EPYC).", "Together these used 27 vCPU-minutes."]}}